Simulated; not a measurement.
{"formula": "Ba3MgNb2O9", "space_group": "P-3m1", "property": "relaxed structure and ground state", "method": {"name": "PBE+D3", "program": "dft", "in_general": "The crystal is relaxed with density functional theory in a plane-wave PAW code, using PBE+D3, with spin. That is PBE, a GGA functional, with the D3(BJ) correction for dispersion forces. DFT starts from a learned potential's guess (PET-MAD or PET-OMat) where that lies near the starting structure, and from the starting structure too where the guess goes far. A few collinear magnetic orders are tried wherever a moment survives, and the relaxation keeps the starting symmetry unless such an order lowers it. All this is at 0 K, for perfectly ordered crystals, without zero-point energy, spin–orbit coupling or a Hubbard U."}, "values": {"volume_Å3_per_atom": 13.69, "density_g_per_cm3": 6.19, "formation_energy_eV_per_atom": -3.01, "band_gap_eV": 2.87, "least_direct_gap_eV": 3.06, "magnetic_order": "none"}, "structure": {"cell": {"a": 5.781, "c": 7.095}, "sites": [["Ba", "1a", 0, 0, 0], ["Ba", "2d", "1/3", "2/3", 0.3328], ["Mg", "1b", 0, 0, 0.5], ["Nb", "2d", "1/3", "2/3", 0.8209], ["O", "3e", 0.5, 0, 0], ["O", "6i", 0.1713, 0.8287, 0.6739]], "relaxed_in": "PBE+D3", "starting_structure": "a measured one from the Crystallography Open Database", "before_relaxation": {"space_group": "P-3m1", "cell": {"a": 5.775, "c": 7.088}, "sites": [["Ba", "1a", 0, 0, 0], ["Ba", "2d", "1/3", "2/3", 0.3319], ["Mg", "1b", 0, 0, 0.5], ["Nb", "2d", "1/3", "2/3", 0.8208], ["O", "3e", 0.5, 0, 0], ["O", "6i", 0.1706, 0.8294, 0.6743]]}}, "measured": ["Measured at an unlisted temperature: a = 5.775 Å and c = 7.088 Å (Lufaso, Chemistry of Materials, 2004; COD 4000398). The relaxed volume is 0.3% larger. In the measured cell, the relaxed fractional coordinates put every atom within 0.01 Å of its measured place."], "notes_on_the_results": {"notes": ["Relaxed Ba₃MgNb₂O₉: space group P-3m1, 15 atoms in the primitive cell, 13.69 Å³ per atom, 6.19 g/cm³", "Neighbours: Ba1 has 12 O (6 at 2.88 and 6 at 2.89 Å) [BaO₁₂ cuboctahedron]. Ba2 has 12 O (9 at 2.89 and 3 at 2.91 Å) [BaO₁₂ cuboctahedron]. Mg has 6 O at 2.11 Å [MgO₆ octahedron]. Nb has 6 O (3 at 1.93 and 3 at 2.10 Å) [NbO₆ octahedron, angles 87 to 94°]. O1 has 2 Nb at 2.10 Å (180° apart) and 4 Ba at 2.89 Å. O2 has 1 Nb at 1.93 Å, 1 Mg at 2.11 Å and 4 Ba (1 at 2.88, 2 at 2.89 and 1 at 2.91 Å). The shortest Ba–Nb distance is 3.46 Å and Ba–Mg 3.54 Å.", "Formation energy: −3.010 eV per atom, from bcc Ba (space group Im-3m), hcp Mg (space group P6_3/mmc), bcc Nb (space group Im-3m) and O₂ molecules.", "Magnetism: no moments survive from a start with parallel spins.", "Band gap (PBE+D3): 2.87 eV, indirect, from A to Γ. The least direct gap is 3.06 eV, at a point near k = (0, 0, 0.1). Here k is in the reciprocal axes of the conventional cell."]}, "run_times": {"this_calculation": ["PBE+D3 single point, 2 runs (15 atoms): 9 s (243 k-points) and 10 s (4×4×4 k-mesh, spin-polarised) on 4 vCPUs (Intel Xeon).", "PBE+D3 relaxation (15 atoms, 4×4×4 k-mesh, 5 steps): 12 s on 4 vCPUs (Intel Xeon).", "PBE+D3 single point with band energies, 3 runs (15 atoms, 4×4×4 k-mesh): from 8 s (bands at 7 k-points) to 10 s (bands at 39 k-points) on 4 vCPUs (Intel Xeon), summing to 26 s.", "s-dftd3, D3 dispersion energies at several volumes (15 atoms): 1 s on 4 vCPUs (Intel Xeon).", "Together these used 3.9 vCPU-minutes."]}}